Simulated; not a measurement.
{"formula": "BaSrGdNbO6", "space_group": "P-1", "property": "effective masses", "method": {"name": "r²SCAN without spin–orbit coupling or phonons, as the bare bands' conductivity masses, averaged over each edge's carriers at 300 K", "program": "The DFT code and BoltzTraP2 26.3.1", "known_error": "We have no test on magnets, whose masses depend strongly on the functional."}, "notes": ["A carrier's mass is the harmonic mean over directions.", "The distance to the next band is the least at one k-point, among the states within 0.1 eV of the edge.", "A density-of-states mass is that of one band with both spins which would hold as many carriers.", "Spin–orbit coupling on its heavy atoms can change the masses markedly.", "The moments are held in their order, which a real crystal may have lost at 300 K. Another order, even of nearly the same energy, can halve or double a heavy mass.", "The remaining notes are on the crystal's structure and ground state.", "In a wide-gap oxide of Ti, V, Nb, Ta, Mo or W, the gap in r²SCAN is typically 0 to 15% below the measured edge of absorption, by our tests.", "r²SCAN can choose the wrong magnetic order, or give one to a crystal that really has none."], "caution": "The crystal's structure or ground state is in some doubt; see the notes after the results.", "structure": {"cell": {"a": 5.949, "b": 5.956, "c": 8.407, "alpha": 89.69, "beta": 89.77, "gamma": 89.71}, "sites": [["Ba", "2i", 0.0047, 0.516, 0.2502], ["Sr", "2i", 0.4972, 0.0245, 0.2492], ["Gd", "1a", 0, 0, 0], ["Gd", "1h", 0.5, 0.5, 0.5], ["Nb", "1b", 0, 0, 0.5], ["Nb", "1e", 0.5, 0.5, 0], ["O", "2i", 0.0729, 0.9865, 0.7327], ["O", "2i", 0.2066, 0.2605, 0.4759], ["O", "2i", 0.2366, 0.2965, 0.0197], ["O", "2i", 0.2619, 0.7967, 0.454], ["O", "2i", 0.3033, 0.7685, 0.0444], ["O", "2i", 0.4454, 0.5409, 0.7671]], "relaxed_in": "r²SCAN", "starting_structure": "a calculated one from the Alexandria database"}, "values": {"electron_mass_mₑ": 0.87, "electron_masses_by_direction_mₑ": {"at 3° from [110]": 0.56, "at 3° from c": 0.84, "along [1−10]": 2.2}, "electron_density_of_states_mass_mₑ": 0.81, "effective_density_of_conduction_states_at_300_K_per_cm3": 1.8e+19, "conduction_bottom_at": "Γ", "distance_to_the_next_conduction_band_of_its_spin_eV": 0.05, "distance_to_the_conduction_bottom_of_the_other_spin_eV": 0.16, "hole_mass_mₑ": 2.6, "hole_masses_by_direction_mₑ": {"at 8° from b": 2.3, "at 20° from [10−1]": 2.5, "at 4° from [101]": 3.0}, "hole_density_of_states_mass_mₑ": 2.5, "effective_density_of_valence_states_at_300_K_per_cm3": 9.6e+19, "valence_top_at": "Γ", "distance_to_the_next_valence_band_of_its_spin_eV": 0.0, "distance_to_the_valence_top_of_the_other_spin_eV": 0.21}, "ground_state": {"method": "r²SCAN", "program": "dft", "energy_above_hull_meV_per_atom": 13, "magnetic_order": "ferromagnetic", "kind_of_order_is_decided_in_this_method": false}, "notes_on_the_results": {"notes": ["The remaining notes are on the crystal's structure and ground state.", "The magnetic order is undecided, since the lowest states are too close to rank with confidence.", "The gap depends on the order: in r²SCAN and on the same k-points, another state, with opposed spins and no net moment, has a gap that is 0.09 eV wider."]}, "run_times": {"this_property": ["r²SCAN single point with band energies, 5 runs (20 atoms, 140 k-points, spin-polarised): from 69 s (bands at 98 k-points) to 2.7 min (bands at 320 k-points) on 16 vCPUs (Intel Xeon), summing to 10 min.", "BoltzTraP2, band interpolation and Boltzmann transport (20 atoms, 25 bands, 634 irreducible k-points): 18 s on 4 vCPUs (AMD EPYC).", "Together these used 2.7 vCPU-hours."]}}